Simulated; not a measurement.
{"formula": "Ni4Pd5", "space_group": "I4/mmm", "property": "relaxed structure and formation energy", "method": {"name": "r²SCAN", "program": "dft", "known_error": "On magnetic metals in our tests, it missed measured formation enthalpies by 0.08 eV per atom and volumes by 2% on average. Its competing phases and elements may have used one too. Put on one zero, their energies agreed within 0.13 meV per atom in nine of ten, but about one magnetic run in fifty ended in another state."}, "notes": ["A learned potential took the relaxation's first steps, and DFT finished it. No distortion of lower symmetry was looked for, except any that an order of spins or orbitals brings, so the crystal may be unstable against one.", "The hull is built from a list of measured and predicted phases of these elements, in the same method. Most of those were relaxed by a learned potential and then loosely by DFT, which in a few left the potential's cell as it was.", "In our tests the cohesive energies of 22 transition metals missed by 0.4 eV per atom on average, and a compound carries its elements' errors in proportion.", "The states at the Fermi level are averaged over about 0.1 eV.", "A label such as Pd1 counts that element's sites, in the structure's order.", "The formation energy is relative to ferromagnetic fcc Ni and fcc Pd (ferromagnetic in r²SCAN, unlike the real metal; the moments lower it by about 10 meV per atom).", "r²SCAN can give a metal moments that are too large, or that the real one lacks, and can choose the wrong order."], "values": {"formation_energy_eV_per_atom": 0.022, "energy_above_hull_meV_per_atom": 38, "cohesive_energy_eV_per_atom": 4.32, "band_gap_eV": 0.0, "states_at_fermi_level_per_eV_per_atom": 0.61, "unenhanced_sommerfeld_coefficient_mJ_per_K2_per_mol_of_atoms": 1.45, "density_g_per_cm3": 10.66, "volume_Å3_per_atom": 13.27, "magnetic_order": "ferromagnetic", "kind_of_order_is_decided_in_this_method": true, "net_moment_μB_per_formula_unit": 4.93, "dimensions_of_bonding": 3, "is_polar": false, "nearest_neighbours_Å": {"Ni–Ni": 2.45, "Ni–Pd": 2.6, "Pd–Pd": 2.61}, "neighbours": {"Ni": "5 Ni (1 at 2.45 and 4 at 2.59 Å) and 7 Pd (2 at 2.60 and 5 at 2.72 Å) [cuboctahedron]", "Pd1": "8 Pd at 2.71 Å and 4 Ni at 2.72 Å [cuboctahedron]", "Pd2": "6 Ni (2 at 2.60 and 4 at 2.72 Å) and 6 Pd (2 at 2.61, 2 at 2.70 and 2 at 2.71 Å) [cuboctahedron]"}, "lowest_mixture_of_other_formulas": [{"formula": "NiPd3", "space_group": "P4/mmm", "share_of_atoms": 0.741, "formation_energy_eV_per_atom": -0.023, "structure_is_by_analogy": true}, {"formula": "Ni", "share_of_atoms": 0.259}], "energy_above_that_mixture_meV_per_atom": 38}, "structure": {"cell": {"a": 7.889, "c": 3.839}, "sites": [["Ni", "8i", 0.3448, 0, 0], ["Pd", "2a", 0, 0, 0], ["Pd", "8h", 0.329, 0.329, 0]], "relaxed_in": "r²SCAN", "before_relaxation": {"source": "a calculated one from the Alexandria database", "space_group": "I4/mmm", "cell": {"a": 8.005, "c": 3.821}, "sites": [["Ni", "8i", 0.3465, 0, 0], ["Pd", "2a", 0, 0, 0], ["Pd", "8h", 0.3299, 0.3299, 0]]}}, "notes_on_the_results": {"notes": ["Another structure of this formula, one from Alexandria in space group Immm, lies 8 meV per atom below the crystal. That structure has a formation energy of 0.014 eV per atom and 13.3 Å³ per atom, and is listed with 9 atoms in its primitive cell. On its own mesh of k-points, that structure's gap is zero in r²SCAN."]}, "run_times": {"relaxation_and_ground_state": ["The learned potential PET-OMat, first guess at the structure, which DFT may not use (9 atoms): 12 s on 4 vCPUs (AMD EPYC).", "r²SCAN single point, 5 runs (9 atoms): from 10 s (360 k-points, light settings) to 48 s (360 k-points, spin-polarised, light settings) on 4 vCPUs (AMD EPYC), summing to 1.9 min.", "r²SCAN single point, 11 runs (spin-polarised): from 10 s (18 atoms, 180 k-points, light settings) to 46 s (18 atoms, 432 k-points) on 16 vCPUs (AMD EPYC), summing to 3.9 min.", "r²SCAN relaxation, 5 runs (spin-polarised): from 13 s (9 atoms, 320 k-points, 5 steps) to 44 s (18 atoms, 180 k-points, 5 steps) on 16 vCPUs (AMD EPYC), summing to 2.2 min.", "r²SCAN single point, with its SCF unconverged (9 atoms, 360 k-points, spin-polarised, light settings): 6.1 min on 4 vCPUs (AMD EPYC).", "r²SCAN single point (9 atoms, 360 k-points, spin-polarised, light settings): 2.9 min on 16 vCPUs (AMD EPYC).", "r²SCAN single point with band energies, 2 runs (9 atoms, 1,029 k-points, bands at 229 k-points, spin-polarised): 18 to 29 s each on 16 vCPUs (AMD EPYC).", "r²SCAN single point with band energies, 2 runs (9 atoms, 1,029 k-points, bands at 229 k-points, spin-polarised): 65 s to 2.5 min each on 16 vCPUs (AMD EPYC).", "Together these used 4.1 vCPU-hours."]}}